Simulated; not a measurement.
{"formula": "Ce3Ga3Ge2O10S3", "space_group": "P-62c", "property": "relaxed structure and ground state", "method": {"name": "rev-vdW-DF2", "program": "VASP 6.6.1", "in_general": "The crystal is relaxed with density functional theory in VASP, a plane-wave PAW code, using rev-vdW-DF2, a nonlocal van der Waals functional, with spin. DFT starts from a learned potential's guess (PET-MAD or PET-OMat) where that lies near the starting structure, and from the starting structure too where the guess goes far. A few collinear magnetic orders are tried wherever a moment survives, and the relaxation keeps the starting symmetry unless such an order lowers it. All this is at 0 K, for perfectly ordered crystals, without zero-point energy, spin–orbit coupling or a Hubbard U. VASP gives the energies, forces and stresses, and our own optimiser moves the atoms and the cell, with the stress corrected for the finite cutoff.", "caveats": ["A partly filled f shell can have several states, which VASP didn't search, so this one may not be the lowest. We haven't tested this functional against measurements on such crystals.", "The ground state's runs didn't search the filling of the open d or f shell, so a state of lower energy, perhaps with a gap, may have been missed.", "The starting structure is from Yan et al., Dalton Transactions, 2025, doi:10.1039/d5dt01100k."]}, "notes": ["Ce's 4f electrons are in the valence. Functionals often place such levels poorly, and we haven't tested rev-vdW-DF2 on them.", "A partly filled f shell can have several states, which VASP didn't search, so this one may not be the lowest. We haven't tested this functional against measurements on such crystals."], "caution": "Some of these results are doubtful; see the notes after them.", "values": {"volume_Å3_per_atom": 15.64, "density_g_per_cm3": 5.21, "formation_energy_eV_per_atom": -2.189, "band_gap_eV": 0.0, "magnetic_order": "ferromagnetic", "net_spin_moment_μB_per_formula_unit": 3.0, "largest_atomic_spin_moment_μB": 0.92}, "structure": {"cell": {"a": 10.133, "c": 7.386}, "sites": [["Ce", "6h", 0.0278, 0.3827, 0.25], ["Ga", "6g", 0.8087, 0, 0], ["Ge", "4f", "1/3", "2/3", 0.0067], ["O", "2c", "1/3", "2/3", 0.25], ["O", "6g", 0.1785, 0, 0], ["O", "12i", 0.1587, 0.5025, 0.5374], ["S", "6h", 0.0187, 0.6886, 0.25]], "relaxed_in": "rev-vdW-DF2", "starting_structure": "a measured one, from a paper's table", "before_relaxation": {"space_group": "P-62c", "cell": {"a": 10.099, "c": 7.474}, "sites": [["Ce", "6h", 0.0232, 0.3805, 0.25], ["Ga", "6g", 0.8097, 0, 0], ["Ge", "4f", "1/3", "2/3", 0.0131], ["O", "2c", "1/3", "2/3", 0.25], ["O", "6g", 0.177, 0, 0], ["O", "12i", 0.1599, 0.5038, 0.5337], ["S", "6h", 0.014, 0.6902, 0.25]]}}, "notes_on_the_results": {"notes": ["Relaxed Ce₃Ga₃Ge₂O₁₀S₃: space group P-62c, 42 atoms in the primitive cell, 15.64 Å³ per atom, 5.21 g/cm³", "Neighbours: Ce has 7 O at 2.33 to 2.99 Å and 2 S at 3.15 and 3.17 Å [1 more S at 3.87 Å]. Ga has 2 O at 1.88 Å (113° apart) and 2 S at 2.27 Å [GaO₂S₂ tetrahedron, angles 105 to 113°]. Ge has 4 O (3 at 1.75 and 1 at 1.80 Å) [GeO₄, with angles of 101 and 117°]. O1 has 2 Ge at 1.80 Å (180° apart) and 3 Ce at 2.99 Å. O2 has 2 Ga at 1.88 Å (127° apart) and 2 Ce at 2.68 Å. O3 has 1 Ge at 1.75 Å and 2 Ce at 2.33 and 2.48 Å. S has 2 Ga at 2.27 Å (109° apart) and 2 Ce at 3.15 and 3.17 Å. The shortest Ga–Ga distance is 3.36 Å, Ce–Ge 3.49 Å, Ge–Ge 3.59 Å, Ce–Ga 3.62 Å and Ce–Ce 3.73 Å.", "Formation energy: −2.189 eV per atom, from fcc Ce (space group Fm-3m), α-Ga (space group Cmce), Ge (space group Fd-3m), O₂ molecules and orthorhombic S₈ (space group Fddd).", "Magnetism: undecided, since a doubled cell would be over our limit of 80 atoms, and so no order that alternates from cell to cell was tried. The results here are for the lowest order that was found without doubling the cell, which is ferromagnetic, with a net moment of 3.00 μB per formula unit (μ₀M = 0.106 T). There too, the lowest states are too close to rank with confidence. The moments within atomic spheres, whose radii are about 0.4 of each atom's shortest bond and so grow with it, are Ce 0.92 μB.", "This is the lowest state found from five collinear starts. On the structure relaxed from parallel spins, rougher runs with fewer k-points give the states these energies in meV per Ce, by the share of Ce–Ce pairs that are opposed: parallel, 0; none at 3.73 Å and 2/3 at 5.18 Å, +11.6; 2/3 at 3.73 Å and 2/3 at 5.18 Å, +24; all at 3.73 Å and none at 5.18 Å (0.3 μB on Ce), +135. With the full k-points, and relaxed only where that promised a gain, the best other state lies 2.2 meV per Ce higher. The list leaves out the state without moments, which lies at +242.", "Band gap (rev-vdW-DF2): none, or under 0.05 eV. Its Fermi level lies about 0.2 eV above a gap of about 2.8 eV, with 6 electrons between them for every 42 atoms. The density of states at the Fermi level, averaged over about 0.1 eV, is 1.19 per eV per atom. Its spin polarisation is 100%, in favour of the majority spin. It is a half-metal: the minority spin has a gap of 3.04 eV, with the Fermi level 2.97 eV above the gap's lower edge."]}, "run_times": {"this_calculation": ["The learned potential PET-MAD, first guess at the structure, which DFT may not use (42 atoms): 15 s on 4 vCPUs (AMD EPYC).", "VASP, rev-vdW-DF2 single point, 8 runs (42 atoms): from 6.1 min (36 k-points, light settings) to 8.5 h (96 k-points, spin-polarised) on 32 vCPUs, summing to 15 h.", "The learned potential PET-OMat, finite-difference Hessian to precondition DFT's relaxation (42 atoms): 11 s on 4 vCPUs (AMD EPYC).", "VASP, rev-vdW-DF2 relaxation (42 atoms, 36 k-points, spin-polarised, 4 steps): 57 min on 32 vCPUs (AMD EPYC).", "VASP, rev-vdW-DF2 single point with band energies (42 atoms, 96 k-points, bands at 56 k-points, spin-polarised): 55 min on 32 vCPUs (AMD EPYC).", "Together these used 552 vCPU-hours."]}}